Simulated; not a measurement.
{"formula": "Ba7Pd(BO3)6", "space_group": "R-3", "property": "Seebeck coefficient against doping and temperature", "of": {"carriers": "electrons"}, "method": {"name": "Boltzmann equation at a constant relaxation time, on r²SCAN's bands with spin–orbit coupling", "program": "The DFT code and BoltzTraP2 26.3.1", "known_error": "In our only tests with gaps over 1 eV in r²SCAN, on three oxides and TiCoSb, whose gaps reach 2.2 eV, it fell short of all 14 measured coefficients, typically by a third."}, "notes": ["BoltzTraP2 interpolated the bands from 42 k-points that symmetry leaves distinct, and misses further points near the edges by about 2 meV.", "Each mass is that of one parabolic band with as many electrons and the same conductivity or Seebeck coefficient.", "The values without an axis are for grains of all orientations side by side.", "While one sign of carrier conducts, the coefficient depends on how the relaxation time changes with energy, and not on its length. The second set of values has scattering in proportion to the density of states, which in doped crystals missed measurements by more, nearly always falling short, and sometimes had the wrong sign.", "The highest power factor is sought among the dopings of 10¹⁷ to 10²¹ per cm³ that give the coefficient the carriers' own sign, and leave the Fermi level within 0.5 eV of the gap.", "Doping only moves the Fermi level in the static crystal's bands, which is crude at 10²¹ per cm³. Phonon drag and polarons are left out, and whether the crystal can be so doped or so heated isn't calculated.", "The remaining notes are on the crystal's structure and ground state.", "In our tests on compounds of Rh, Ir, Pd, Pt or Au with oxygen or a halogen, the gap in r²SCAN was typically 30 to 50% narrower than HSE06's, which may itself be too wide."], "caution": "Some of these results are doubtful; see the notes after them.", "structure": {"cell": {"a": 13.068, "c": 9.537}, "sites": [["Ba", "3a", 0, 0, 0], ["Ba", "18f", 0.0365, 0.4678, 0.2994], ["Pd", "3b", 0, 0, 0.5], ["B", "18f", 0.057, 0.1881, 0.2545], ["O", "18f", 0.0096, 0.254, 0.2056], ["O", "18f", 0.0278, 0.1485, 0.3949], ["O", "18f", 0.0345, 0.866, 0.179]], "relaxed_in": "r²SCAN", "starting_structure": "a guess, made by putting other elements into another crystal's structure, and relaxing or resizing it with learned potentials"}, "values": {"net_doping_per_cm3": [1e+18, 1e+19, 1e+20, 1e+21], "seebeck_coefficient_microvolt_per_K": {"300 K": [-781, -583, -384, -177], "600 K": [-783, -584, -385, -178], "900 K": [-774, -584, -385, -177]}, "seebeck_coefficient_with_scattering_by_density_of_states_microvolt_per_K": {"300 K": [-790, -592, -393, -187], "600 K": [-791, -592, -393, -186], "900 K": [-761, -592, -393, -186]}, "seebeck_coefficient_by_axis_microvolt_per_K": {"a": {"300 K": [-780, -582, -383, -176], "600 K": [-782, -584, -385, -177], "900 K": [-775, -584, -384, -176]}, "c": {"300 K": [-783, -585, -386, -179], "600 K": [-784, -586, -386, -179], "900 K": [-772, -585, -385, -177]}}, "conductivity_over_relaxation_time_1e18_per_ohm_m_s": {"300 K": [0.0002, 0.002, 0.02, 0.18], "600 K": [0.00011, 0.0011, 0.011, 0.099], "900 K": [7.7e-05, 0.00076, 0.0075, 0.068]}, "conductivity_over_relaxation_time_by_axis_1e18_per_ohm_m_s": {"a": {"300 K": [0.00021, 0.0021, 0.021, 0.19], "600 K": [0.00011, 0.0011, 0.011, 0.1], "900 K": [7.7e-05, 0.00077, 0.0076, 0.068]}, "c": {"300 K": [0.0002, 0.002, 0.02, 0.18], "600 K": [0.00011, 0.0011, 0.011, 0.098], "900 K": [7.5e-05, 0.00075, 0.0074, 0.067]}}, "undoped_seebeck_coefficient_microvolt_per_K": {"900 K": 1043}, "undoped_seebeck_coefficient_with_scattering_by_density_of_states_microvolt_per_K": {"900 K": 1134}, "undoped_seebeck_coefficient_by_axis_microvolt_per_K": {"a": {"900 K": 1030}, "c": {"900 K": 1063}}, "undoped_conductivity_over_relaxation_time_1e18_per_ohm_m_s": {"900 K": 2.2e-05}, "undoped_conductivity_over_relaxation_time_by_axis_1e18_per_ohm_m_s": {"a": {"900 K": 1.9e-05}, "c": {"900 K": 2.7e-05}}, "undoped_carriers_of_each_sign_per_cm3": {"900 K": 1.6e+16}, "fermi_level_above_the_conduction_band_bottom_eV": {"300 K": [-0.21, -0.16, -0.09, -0.03], "600 K": [-0.45, -0.33, -0.21, -0.08], "900 K": [-0.68, -0.5, -0.32, -0.13]}, "conductivity_mass_in_electron_masses": {"300 K": [140, 140, 140, 150], "600 K": [250, 250, 260, 280], "900 K": [370, 370, 370, 420]}, "seebeck_mass_in_electron_masses": {"300 K": [9.3, 9.3, 9.2, 7.9], "600 K": [4.7, 4.7, 4.6, 3.9], "900 K": [3.1, 3.1, 3.1, 2.6]}, "highest_power_factor_over_relaxation_time_1e10_W_per_m_K2_s": {"300 K": 0.59, "600 K": 0.32, "900 K": 0.22}, "doping_at_that_power_factor_per_cm3": {"300 K": 7e+20, "600 K": 7e+20, "900 K": 7e+20}, "seebeck_coefficient_at_that_power_factor_microvolt_per_K": {"300 K": -206, "600 K": -207, "900 K": -206}, "gap_of_these_bands_eV": 1.96}, "ground_state": {"method": "r²SCAN", "program": "dft", "energy_above_hull_meV_per_atom": 0, "magnetic_order": "none"}, "notes_on_the_results": {"notes": ["The electrons are so heavy that they may hop rather than move in bands, which the calculation assumes.", "The bands have a gap of 1.96 eV, against a gap of 1.97 eV without spin–orbit coupling.", "Within 0.3 eV of their bottom, the conduction bands have minima at the zone-boundary point k = (0, 1, 0.5) (one valley) and at the zone-boundary point k = (0, 1, 0.5) (one valley, 0.02 eV higher). Here k is in the reciprocal axes of the conventional cell. Valleys with a barrier of under 15 meV between them count as one.", "At 900 K and light doping, the undoped crystal's own electrons and holes shrink the second set's values, which then hang on the gap.", "The undoped values hang on the gap, and the coefficient above all on the assumption that electrons and holes have the same relaxation time. At 900 K they hold only for a perfect crystal, since a real one's defects can outnumber so few carriers. At 900 K the coefficient can be tens of μV/K off, since the sums count no state over 18 kT from the Fermi level. At 300 and 600 K the gap is too wide for the sums to give them."]}, "run_times": {"this_property": ["r²SCAN+SOC single point with band energies, 2 runs (32 atoms, 3×3×3 k-mesh): 26 s (bands at 19 k-points) and 60 s (bands at 59 k-points) on 16 vCPUs (Intel Xeon).", "BoltzTraP2, band interpolation and Boltzmann transport (32 atoms, 22 bands, 42 irreducible k-points): 3 s on 4 vCPUs (AMD EPYC).", "BoltzTraP2, band interpolation and search for valleys (32 atoms, 22 bands, 42 irreducible k-points): 1 s on 4 vCPUs (AMD EPYC).", "Together these used 23 vCPU-minutes."]}}